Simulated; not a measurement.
{"film": "amorphous In–Ga–Zn oxide (In:Ga:Zn = 4:2:3)", "defect": "one added H", "method": "Plane-wave PAW DFT in VASP 6.6.1, with the potentials In_d, Ga_d_GW, Zn, O and H, at 450 eV, in a periodic amorphous cell of about 72 metal atoms, made self-consistent at the one k-point (¼, ¼, ¼). Each run begins with a rough one in PBEsol, which in a charged cell gives a BRMIX warning, as it starts from neutral atoms. Every run is a single point at a structure that r²SCAN relaxed in our DFT code, in a cell that a learned potential had quenched. A defect's structure is a minimum from a search about one site. It needn't be the lowest there, nor its charge the stable one. The cell has one defect for about 100 O, and a uniform background cancels any charge. Its O are matched to the perfect film's by the least movement, which also names any vacant site, and a distance from the defect is from the nearest of that site and its H. r²SCAN and LAK are meta-GGAs, and HSE06 is a screened hybrid. A shift is a core electron's binding energy, as XPS sees it, less its element's mean in the perfect cell. An initial-state shift has no hole, and is that of the depth of r²SCAN's 1s level, for the metals too. A shift with the hole comes from the cost in total energy of taking an electron from one atom's O 1s, In 3d, Ga 2p or Zn 2p shell and out of the cell, while the valence electrons relax, without spin, and the atoms and the other core electrons are held. That cost less the 1s level's depth is set against its mean over eight O, or two atoms of that metal, drawn at random from the perfect cell, and the difference is added to the initial-state shift. A defect's cell is aligned with the perfect one on the levels of the half of the atoms that lie furthest from the defect. The atoms described are any hydroxyl's O, the nearest metal to any H on metal and, where electrons are trapped, the nearby metal or pair of metals whose spheres gain most s electrons in r²SCAN. Beside an H, those must also match the metals that hold the electrons in our DFT code. If that leaves no O or no metal, the most changed one is added, which is that within 4 Å whose 1s level the defect moves most, up or down. In, Ga and Zn count as bonded to O within 2.65, 2.35 and 2.5 Å, and to H within 2.45, 2.2 and 2.25, and H to O within 1.3.", "film's_making": "The film is modelled by 6 cubic, periodic and stoichiometric cells of 168 atoms, with no surface and no hydrogen of their own. A learned potential cooled each from a melt, at 10 K/ps from 1,900 to 700 K, at no pressure. 2 more of this film's cells were dropped for beginning to crystallise. r²SCAN relaxed the cells to zero pressure, though a cube keeps a shear stress of about 1 GPa, and aged them: it put a vacancy (neutral, and +2) or a proton at each O, or a hydride beside each metal atom, relaxed, undid that and relaxed again, and kept any form that was over 0.04 eV lower with no O–O or metal–metal bond. A wider search can still find lower ones. A sputtered or ALD film isn't made so, and its structure may differ.", "known_errors": "An initial-state shift can have the wrong sign beside a defect: in our first 450 or so defects, r²SCAN's hole added 0.4 to 1.0 eV at a hydroxyl, and took 0.3 to 1.0 eV from a metal with trapped electrons, 0.2 ± 0.1 from a hydride's metal and 0.1 ± 0.2 from an O beside a vacancy. Beside a charged defect that was alone, with no free carriers, the shifts would be roughly 0.2 eV higher for each positive charge and lower for each negative one, which can be 100% of them, and that isn't added. The few drawn atoms leave the zero of the shifts with a hole unsure by about 0.04 eV, or 8% of a shift of 0.5 eV. In five defects' cells, a cutoff of 600 eV or four k-points moved r²SCAN's shifts by at most 0.01 eV, or 2% of their mean size. Between gases, such shifts were within about 5% of those of PySCF with all electrons, though each metal had only two or three gases. No larger cell was tried, and no second code has repeated a film.", "lab_check": "Against hydroxyls' measured O 1s shifts in eight crystalline hydroxides and oxyhydroxides, r²SCAN's were 14% (0.16 eV) off on average, mostly too small, which passes our bar of 25%. LAK's and HSE06's were 12% off. In amorphous InGaZnO₄, ZnGa₂O₄ and ZnAl₂O₄, seven separations of O 1s from a metal's line, less the same in that metal's own oxide, were 92% (0.23 eV) off in r²SCAN, which misses that bar, though the sources themselves scatter by 0.1 to 0.3 eV. The shifts of metal–metal bonds in GaSe and InSe had the right sign and were 33% too small, but are too few for a test. No shift at a vacancy or a hydride was checked.", "series": "XPS shifts: added H atoms in amorphous In–Ga–Zn oxide (In:Ga:Zn = 4:2:3)", "cell": {"name": "cell 6, site 86", "atoms_with_no_defect": "In32 Ga16 Zn24 O96", "side_Å": 13.03, "film's_density_g/cm³": 6.04}, "charge": "−1", "hydrogen_is": "a hydroxyl", "atoms_within_4_Å_of_the_defect_or_described_below,_by_their_numbers_in_this_cell,_xyz_in_Å": "H 168: 0.00 0.00 0.00; O 145: -0.34 -0.54 -0.74; O 121: 1.48 0.38 1.10; Zn 64: 1.83 1.92 0.02; Ga 36: 1.91 -1.52 1.05; Zn 49: -0.64 -2.57 -0.22; O 148: 0.32 -2.38 1.46; In 5: 0.16 0.08 -2.81; O 83: 1.69 1.38 -1.85; In 24: -2.66 -0.78 -1.22; O 86: -1.62 1.77 1.86; Ga 47: -2.77 0.45 1.24; O 160: -1.17 2.92 -1.18; O 100: 2.82 -1.78 -0.49; Ga 37: 1.62 0.74 2.91; Zn 57: 3.01 -0.15 -1.64; O 137: -1.38 -1.36 -2.93; O 127: -2.60 -1.10 2.32; O 110: -2.54 -2.66 -0.27; O 73: 2.01 -1.12 -2.98; In 18: -0.82 -1.81 3.27; O 147: 0.14 0.06 3.84; Zn 53: -2.17 3.16 0.55; O 143: 0.27 -3.63 -1.58; O 151: 2.59 -1.29 2.76", "about_this_form": ["Its H is bonded as at charge +1, and metals nearby trap the two further electrons. Except in Ga-rich films with no In, such forms nearly always lie over their site's form at +1 in HSE06, even with the Fermi level at the conduction edge.", "The film doesn't go back once this defect is undone, so its changes include a lasting rearrangement."], "atoms": [{"line": "O 1s of atom 145", "is": "a hydroxyl's O", "neighbours_(and_how_many_O_each_metal_has)": "Zn at 2.12 Å (4 O), In at 2.22 Å (6 O), In at 2.38 Å (4 O); H at 0.975 Å", "from_the_defect_Å": 0.98, "in_the_perfect_film": "Ga at 1.83 Å (4 O), Zn at 1.98 Å (4 O), In at 2.11 Å (5 O)", "moved_from_there_Å": 2.79, "initial-state_shift_in_r²SCAN_eV": 0.3, "of_which_the_change_from_the_perfect_film_eV": 0.39, "shift_with_the_hole_eV": {"r²SCAN": 0.76, "LAK": 0.88, "HSE06": 0.73}}, {"line": "In 3d of atom 24", "is": "a metal with a share of the trapped electrons", "neighbours": "O at 2.11, 2.18, 2.21 and 2.38 Å; nearest metal Ga at 2.76 Å", "from_the_defect_Å": 3.03, "in_the_perfect_film": "O at 2.05, 2.09, 2.11, 2.13 and 2.25 Å; nearest metal Zn at 3.14 Å", "moved_from_there_Å": 0.85, "s_electrons_gained_in_r²SCAN": 0.1, "initial-state_shift_in_r²SCAN_eV": 0.37, "of_which_the_change_from_the_perfect_film_eV": 0.58, "shift_with_the_hole_eV": {"r²SCAN": -0.11, "LAK": -0.13, "HSE06": -0.15}}, {"line": "Ga 2p of atom 47", "is": "a metal with a share of the trapped electrons", "neighbours": "O at 1.86, 1.90 and 1.94 Å; nearest metal In at 2.76 Å", "from_the_defect_Å": 3.07, "in_the_perfect_film": "O at 1.83, 1.83, 1.87 and 1.92 Å; nearest metal Zn at 2.92 Å", "moved_from_there_Å": 0.16, "s_electrons_gained_in_r²SCAN": 0.09, "initial-state_shift_in_r²SCAN_eV": 0.34, "of_which_the_change_from_the_perfect_film_eV": 0.35, "shift_with_the_hole_eV": {"r²SCAN": -0.25, "LAK": -0.26, "HSE06": -0.28}}], "other_atoms_within_4_Å": {"columns": "the atom (and its neighbours), its distance from the defect in Å, its initial-state shift in r²SCAN, and the change in that from the perfect film, in eV", "rows": ["O 121 (Ga2Zn) 1.88 0.21 0.16", "Zn 64 (4 O) 2.65 0.30 0.21", "Ga 36 (4 O) 2.66 0.25 0.15", "Zn 49 (4 O) 2.66 0.00 -0.13", "O 148 (In2GaZn) 2.81 0.26 0.02", "In 5 (6 O, was 5 O) 2.81 0.01 -0.16", "O 83 (InZn3) 2.87 0.29 -0.17", "O 86 (InGaZn) 3.03 -0.12 0.12", "O 160 (InGaZn) 3.36 -0.16 0.30", "O 100 (InGaZn) 3.37 0.22 -0.14", "Ga 37 (5 O) 3.41 0.27 0.00", "Zn 57 (4 O) 3.43 0.19 -0.08", "O 137 (In3) 3.51 -0.63 -0.62", "O 127 (In2GaZn) 3.65 0.17 -0.02", "O 110 (In2Zn) 3.69 -0.43 -0.11", "O 73 (In3Zn) 3.77 -0.30 -0.11", "In 18 (6 O) 3.83 -0.29 -0.06", "O 147 (In2Ga) 3.84 0.12 -0.06", "Zn 53 (4 O, was 5 O) 3.87 -0.36 0.37", "O 143 (In2GaZn) 3.97 0.49 -0.02", "O 151 (Ga3Zn) 4.00 0.33 0.11"]}, "initial-state_shifts_in_r²SCAN_of_the_cell's_95_O_other_than_a_hydroxyl's": {"mean_change_from_the_perfect_film_of_the_13_within_4_Å_eV": -0.04, "greatest_eV": {"here": 0.8, "at_the_same_sites_in_the_perfect_film": 0.78}, "number_over_+0.8_eV": {"here": 0, "at_the_same_sites_in_the_perfect_film": 0}}, "rough_addition_to_the_shifts_beside_the_defect_if_it_were_alone,_with_no_background_or_free_carriers,_as_a_point_charge_in_the_film's_calculated_static_permittivity_eV": -0.2, "mean_seconds_for_one_hole_on_16_vCPUs,_with_the_last_two_starting_from_r²SCAN's_orbitals": {"the start in PBEsol": 206, "r²SCAN": 355, "LAK": 426, "HSE06": 2233}, "run_times": ["r²SCAN ground state, with core levels and field gradients, in VASP, 2 runs (168 to 169 atoms): 496 to 968 s each on 16 vCPUs (AMD EPYC).", "single points with a core hole in r²SCAN, then LAK, then HSE06, in VASP, 3 runs (169 atoms): 2,772 to 4,096 s each on 16 vCPUs (AMD EPYC, Intel Xeon).", "LAK ground state, with core levels and field gradients, in VASP (169 atoms): 1,119 s on 16 vCPUs (AMD EPYC).", "HSE06 ground state, with core levels and field gradients, in VASP (169 atoms): 3,760 s on 16 vCPUs (AMD EPYC)."]}